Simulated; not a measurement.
{"material": "CaNi2Si", "structure_type": "space group P6_3/mmc", "space_group": "P6_3/mmc (194)", "method": "Plane-wave PAW DFT, on a perfect, fully ordered crystal. r²SCAN, PBEsol and RPBE each relaxed it at 0 K within its space group, and searched its primitive cell for a lower electronic or magnetic state. Each keeps its own lattice. The main method is r²SCAN, whose lattice and moments any further method takes, with no such search. Spin–orbit coupling is left out unless it's named. Each film or square line is a flawless single crystal at 295 K, with the bulk's bands, and with walls that are assumed to scatter every electron diffusely. Grain boundaries, liners, surface states and confinement are left out, so the narrowest widths only show that model's limit. It's solved in the relaxation-time approximation, in which each state takes the transport time of the nearest patch of the Fermi surface in the bulk's full Boltzmann solution for scattering by phonons. A mean is over 192 evenly spread orientations, as for long grains in series.", "lab_check": "This model passed its lab check on elemental metals' films. With diffuse faces the main method differed from 16 measured rises in resistivity of thin single-crystal films, of 6 elemental metals and nearly all from one laboratory, by 39% on average (12 too low), where our limit for passing is 50%, and gave about half of the one magnet's. It differed from 12 less certain values by a factor of 1.5 on average. An earlier study of this model missed a stricter limit on more films. Lines are unchecked. No compound has a firm check.", "conventional_cell_by_method": {"r²SCAN": {"a_A": 3.9624, "c_A": 9.8338}, "PBEsol": {"a_A": 3.9483, "c_A": 9.7305}, "RPBE": {"a_A": 4.0302, "c_A": 10.0325}}, "primitive_cell_in_r²SCAN": {"vectors_A": [[3.9624, 0.0, 0.0], [-1.9812, 3.4316, 0.0], [0.0, 0.0, 9.8338]], "fractional_sites": [["Ca", 0.3333, 0.6667, 0.25], ["Ca", 0.6667, 0.3333, 0.75], ["Ni", 0.3333, 0.6667, 0.5382], ["Ni", 0.6667, 0.3333, 0.0382], ["Ni", 0.6667, 0.3333, 0.4618], ["Ni", 0.3333, 0.6667, 0.9618], ["Si", 0.0, 0.0, 0.0], ["Si", 0.0, 0.0, 0.5]]}, "largest_difference_from_a_fuller_solution_on_the_Cartesian_axes_at_5_to_20_nm_percent": {"r²SCAN": 13.0, "PBEsol": 13.0, "RPBE": 14.0}, "widths_nm": [2, 3, 4, 5, 7, 10, 15, 20, 30, 50], "mean_resistivity_uohm_cm": {"r²SCAN": {"bulk": 19.0, "film": [63.9, 50.3, 43.1, 38.5, 33.1, 28.8, 25.4, 23.7, 22.0, 20.7], "line": [122.0, 87.6, 70.3, 59.9, 47.9, 38.9, 31.9, 28.4, 25.0, 22.4]}, "PBEsol": {"bulk": 17.3, "film": [57.3, 45.2, 38.8, 34.7, 29.9, 26.1, 23.1, 21.5, 20.0, 18.8], "line": [108.0, 78.1, 62.8, 53.6, 43.0, 35.0, 28.8, 25.7, 22.7, 20.4]}, "RPBE": {"bulk": 20.1, "film": [64.5, 51.0, 43.9, 39.3, 34.0, 29.8, 26.4, 24.7, 23.0, 21.8], "line": [121.0, 87.2, 70.3, 60.1, 48.4, 39.5, 32.7, 29.3, 26.0, 23.4]}}, "least_and_most_of_the_orientations_tried_in_r²SCAN_uohm_cm": {"film": {"5 nm": [11.6, 96.3], "10 nm": [10.2, 68.3], "20 nm": [9.29, 53.4]}, "line": {"5 nm": [18.3, 161.0], "10 nm": [13.6, 98.2], "20 nm": [11.0, 67.1]}}, "by_top_face_in_r²SCAN_uohm_cm": {"(0001), with the current along [11-20]": {"film": {"5 nm": 11.6, "10 nm": 10.2, "20 nm": 9.29}, "line": {"5 nm": 20.6, "10 nm": 14.3, "20 nm": 11.2}}, "(0001), with the current at right angles to [11-20]": {"film": {"5 nm": 11.6, "10 nm": 10.2, "20 nm": 9.29}, "line": {"5 nm": 18.3, "10 nm": 13.6, "20 nm": 11.0}}, "(10-10), with the current along [-12-10]": {"film": {"5 nm": 16.5, "10 nm": 12.5, "20 nm": 10.3}, "line": {"5 nm": 20.6, "10 nm": 14.3, "20 nm": 11.2}}, "(10-10), with the current at right angles to [-12-10]": {"film": {"5 nm": 92.3, "10 nm": 67.0, "20 nm": 53.1}, "line": {"5 nm": 161.0, "10 nm": 98.2, "20 nm": 67.0}}, "(11-20), with the current along [1-100]": {"film": {"5 nm": 15.2, "10 nm": 12.0, "20 nm": 10.2}, "line": {"5 nm": 18.3, "10 nm": 13.6, "20 nm": 11.0}}, "(11-20), with the current at right angles to [1-100]": {"film": {"5 nm": 96.3, "10 nm": 68.3, "20 nm": 53.4}, "line": {"5 nm": 161.0, "10 nm": 98.2, "20 nm": 67.1}}, "(10-11), with the current along [-12-10]": {"film": {"5 nm": 16.3, "10 nm": 12.3, "20 nm": 10.3}, "line": {"5 nm": 20.9, "10 nm": 14.6, "20 nm": 11.3}}, "(10-11), with the current at right angles to [-12-10]": {"film": {"5 nm": 81.4, "10 nm": 59.5, "20 nm": 47.6}, "line": {"5 nm": 142.0, "10 nm": 87.1, "20 nm": 60.1}}}, "mean_resistivity_of_a_10_nm_line": {"range_across_methods_as_percent_of_their_mean": 12.0, "over_copper's_in_the_same_functional": {"r²SCAN": 4.79, "PBEsol": 4.36, "RPBE": 4.56}}, "mean_resistivity_of_a_5_nm_line": {"range_across_methods_as_percent_of_their_mean": 11.0, "over_copper's_in_the_same_functional": {"r²SCAN": 4.13, "PBEsol": 3.74, "RPBE": 3.9}}, "run_times": ["r²SCAN relaxation of the crystal, with a search for lower electronic states, in the DFT code (8 atoms): 128 s on 32 vCPUs (Intel Xeon).", "PBEsol relaxation of the crystal, with a search for lower electronic states, in the DFT code (8 atoms): 42 s on 32 vCPUs (AMD EPYC).", "RPBE relaxation of the crystal, with a search for lower electronic states, in the DFT code (8 atoms): 75 s on 32 vCPUs (AMD EPYC 9755).", "r²SCAN phonons and phonon-limited resistivity, in the DFT code (8 atoms): 812 s on 32 vCPUs (AMD EPYC).", "PBEsol phonons and phonon-limited resistivity, in the DFT code (8 atoms): 68 s on one H100.", "RPBE phonons and phonon-limited resistivity, in the DFT code (8 atoms): 63 s on one H100."]}